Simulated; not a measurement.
{"formula": "LiCeCl5", "space_group": "C2/c", "property": "effective masses", "method": {"name": "r²SCAN+rVV10 without spin–orbit coupling or phonons, as the bare bands' conductivity masses, averaged over each edge's carriers at 300 K", "program": "The DFT code and BoltzTraP2 26.3.1"}, "notes": ["A carrier's mass is the harmonic mean over directions.", "The distance to the next band is the least at one k-point, among the states within 0.1 eV of the edge.", "Values are capped at 50 mₑ. A heavier mass is only rough, and the interpolation's noise can make it far too light.", "Coordinates of k are in the reciprocal axes of the conventional cell.", "The remaining notes are on the crystal's structure and ground state.", "The gap of a halide in r²SCAN+rVV10 is typically 25 to 35% too narrow, by our tests."], "caution": "Some of these results are doubtful; see the notes after them.", "structure": {"cell": {"a": 10.239, "b": 8.859, "c": 10.141, "beta": 117.9}, "sites": [["Li", "4e", 0, 0.1506, 0.25], ["Ce", "4c", 0.25, 0.25, 0], ["Cl", "4e", 0, 0.6747, 0.25], ["Cl", "8f", 0.1203, 0.3163, 0.1585], ["Cl", "8f", 0.1665, 0.0295, 0.4737]], "relaxed_in": "r²SCAN+rVV10", "starting_structure": "a calculated one from the Alexandria database"}, "values": {"electron_mass_mₑ": "over 50", "electron_masses_by_direction_mₑ": {"along [101]": "over 50", "along [10−1]": "over 50", "along b": "over 50"}, "electron_density_of_states_mass_mₑ": "over 50", "conduction_bottom_at": "Γ", "distance_to_the_next_conduction_band_eV": 0.0, "hole_mass_mₑ": 7.2, "hole_masses_by_direction_mₑ": {"at 2° from [101]": 5.6, "along [10−1]": 7.1, "along b": 10}, "hole_density_of_states_mass_mₑ": 13, "effective_density_of_valence_states_at_300_K_per_cm3": 1.2e+21, "valence_top_at": "zone-boundary point k = (0.5, 0.5, −0.5)", "distance_to_the_next_valence_band_eV": 0.0}, "ground_state": {"method": "r²SCAN+rVV10", "program": "dft", "energy_above_hull_meV_per_atom": 73, "magnetic_order": "none"}, "notes_on_the_results": {"notes": ["The conduction band comes within 0.02 eV of its bottom at the zone-boundary point k = (0.5, 0.5, −0.5) too.", "Electrons, whose edge lies at Γ: 120 mₑ along [101], 6800 along [10−1] and 14000 along b, with a harmonic mean of 360. Their band comes within 0.02 eV of that edge at the zone-boundary point k = (0.5, 0.5, −0.5), where the gap counts as direct. Their density-of-states mass, with all bands and valleys, is 53 mₑ. Two bands meet at the edge, to within 5 meV.", "The conduction band may be cerium's 4f, which r²SCAN misplaces."], "on_the_method": {"known_error": "We have no test on bands as narrow as its electrons' and holes', whose masses depend strongly on the functional, and whose real carriers often hop as small polarons."}}, "run_times": {"this_property": ["r²SCAN+rVV10 single point with band energies, 5 runs (14 atoms, 30 k-points): from 11 s (bands at 42 k-points) to 27 s (bands at 320 k-points) on 16 vCPUs (AMD EPYC), summing to 99 s.", "r²SCAN+rVV10 single point with band energies (14 atoms, 30 k-points, bands at 1 k-point): 11 s on 4 vCPUs (Intel Xeon).", "BoltzTraP2, band interpolation and Boltzmann transport (14 atoms, 24 bands, 550 irreducible k-points): 7 s on 4 vCPUs (AMD EPYC).", "Together these used 28 vCPU-minutes."]}}